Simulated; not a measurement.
{"formula": "Ba5Zn5Ga2", "space_group": "C2/m", "property": "magnetic ground state among collinear orders", "method": {"name": "r²SCAN", "program": "dft", "known_error": "On metals with no moment on V to Ni or in an f shell in our tests, it told rightly whether a magnet has a net moment or is an antiferromagnet in 4 of 7, gave moments to 7 of 18 that have no magnetic order, and made weak magnets' moments several times too large. Its competing phases and elements may have used any of our builds. Put on one zero, their energies agreed within 0.13 meV per atom in nine of ten, but about one magnetic run in fifty ended in another state."}, "notes": ["The moments are spins alone, and a site's is that within a sphere whose radius is about 0.4 of its atom's shortest bond.", "A label such as Zn1 counts that element's sites, in the structure's order.", "The polarisation is averaged over about 0.1 eV.", "This is the lowest state found from two collinear starts."], "caution": "Some of these results are doubtful; see the notes after them.", "structure": {"cell": {"a": 17.428, "b": 4.5, "c": 13.173, "beta": 129.71}, "sites": [["Ba", "2a", 0, 0, 0], ["Ba", "4i", 0.3171, 0, 0.4266], ["Ba", "4i", 0.3858, 0, 0.197], ["Zn", "2c", 0, 0, 0.5], ["Zn", "4i", 0.0785, 0, 0.3121], ["Zn", "4i", 0.2939, 0, 0.8344], ["Ga", "4i", 0.3906, 0, 0.7388]], "relaxed_in": "r²SCAN", "starting_structure": "a calculated one from the Alexandria database"}, "values": {"magnetic_order": "ferromagnetic", "kind_of_order_is_decided_in_this_method": false, "net_moment_μB_per_formula_unit": 0.69, "magnetisation_T": 0.02, "site_moments_μB": {"Zn1": 0.04}, "spin_polarisation_at_fermi_level_percent": 0}, "ground_state": {"method": "r²SCAN", "program": "dft", "energy_above_hull_meV_per_atom": 83}, "notes_on_the_results": {"notes": ["The magnetic order is undecided, since no order with opposed spins was tried. The values are for parallel spins. DFT often gives a metal weak moments that the real one lacks, so this one's may not be real."]}}